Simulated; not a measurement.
{"formula": "Li2ReH9", "space_group": "Cm", "property": "spin–orbit splittings at the band edges", "method": {"name": "r²SCAN with spin–orbit coupling", "program": "dft", "known_error": "In our tests on 11 semiconductors with no atom heavier than tellurium, r²SCAN's split-off energies were typically 5% under the measured ones (in Carrier and Wei, arXiv:cond-mat/0403409), while its gaps are usually too narrow, and its spin splittings have had only one test against measurement (Sakano et al., arXiv:1205.3005)."}, "notes": ["The bands, and so the gap, were made self-consistent with spin–orbit coupling, with no atom moved.", "Coordinates of k are in the reciprocal axes of the conventional cell.", "The remaining notes are on the crystal's structure and ground state.", "The gap in r²SCAN is typically 20 to 30% too narrow, by our tests.", "With spin–orbit coupling a gap in r²SCAN is usually too narrow, so it needn't be nearer the real one than the gap without."], "caution": "The crystal's structure or ground state is in some doubt; see the notes after the results.", "values": {"r²SCAN_gap_without_the_coupling_eV": 5.03, "r²SCAN_gap_with_the_coupling_eV": 4.89, "valence_top_at": "near k = (0, 0.12, 0.5)", "conduction_bottom_at": "near k = (0.02, 0.98, 0.35)", "valence_spin_splitting_meV": 33, "valence_spin_splitting_coefficient_α_eV_Å": 0.29, "conduction_spin_splitting_meV": 26, "conduction_spin_splitting_coefficient_α_eV_Å": 0.17}, "structure": {"cell": {"a": 8.562, "b": 13.771, "c": 5.004, "beta": 95.92}, "sites": [["Li", "2a", 0, 0, 0], ["Li", "2a", 0.3227, 0, 0.4579], ["Li", "4b", 0.0694, 0.2846, 0.8507], ["Li", "4b", 0.2686, 0.3656, 0.3695], ["Re", "2a", 0.6459, 0, 0.8486], ["Re", "4b", 0.1237, 0.1711, 0.3602], ["H", "2a", 0.4517, 0, 0.8373], ["H", "2a", 0.7816, 0, 0.6224], ["H", "2a", 0.7811, 0, 0.1213], ["H", "4b", 0.0683, 0.4248, 0.6016], ["H", "4b", 0.0739, 0.4247, 0.0731], ["H", "4b", 0.0541, 0.2839, 0.3341], ["H", "4b", 0.1674, 0.0946, 0.6208], ["H", "4b", 0.1754, 0.0881, 0.1357], ["H", "4b", 0.2237, 0.2388, 0.6041], ["H", "4b", 0.2254, 0.232, 0.14], ["H", "4b", 0.2492, 0.3965, 0.8629], ["H", "4b", 0.3143, 0.1481, 0.3979], ["H", "4b", 0.4864, 0.3174, 0.0919], ["H", "4b", 0.486, 0.3104, 0.5751], ["H", "4b", 0.4981, 0.4215, 0.356]], "relaxed_in": "r²SCAN", "starting_structure": "a guess, made by putting other elements into another crystal's structure, and relaxing or resizing it with learned potentials"}, "ground_state": {"method": "r²SCAN", "program": "dft", "energy_above_hull_meV_per_atom": 0, "magnetic_order": "none"}, "notes_on_the_results": {"notes": ["Without the coupling, neither edge is a threefold level that lies clear of the other bands, so no split-off energy is given.", "Spins at the valence edge: the band's two branches lie 33 meV apart. The edge lies 0.057 Å⁻¹ from the zone-boundary point k = (0, 0, 0.5), where time reversal makes them meet, and 8.7 meV higher than the band there. Near that point they part by 2αk, with a linear coefficient α of 0.29 eV Å along [0 1 0] and next to nothing across it. The spins keep mostly to one axis, roughly along [0 0 1]. Their component along it makes up 100% of their squared length, with each direction of k weighted by its splitting squared. Rashba's pattern makes up 48% of the spins' squared length, with the same weights.", "Spins at the conduction edge: the band's two branches lie 26 meV apart. The edge lies 0.183 Å⁻¹ from the zone-boundary point k = (0, 1, 0.5), where time reversal makes them meet, and 16 meV lower than the band there. Near that point they part by 2αk, with a linear coefficient α of 0.17 eV Å roughly along [2 0 3], 0.12 along [0 1 0], and next to nothing at right angles to both. The edge's offset is partly in a direction with less splitting, and parts the levels only as 0.103 Å⁻¹ would at the largest α. The spins mix Rashba's pattern with Dresselhaus's. Their component along any one axis makes up at most 68% of their squared length, with each direction of k weighted by its splitting squared. Rashba's pattern makes up 73% of the spins' squared length, with the same weights.", "The remaining notes are on the crystal's structure and ground state.", "The crystal's relaxation moved far from the starting structure."]}, "run_times": {"this_property": ["r²SCAN+SOC single point with band energies (36 atoms, 36 k-points, with a search for the band edges over many further k-points): 25 s on 16 vCPUs (AMD EPYC)."]}}